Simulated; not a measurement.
{"formula": "K2AgAlH6", "space_group": "I4/mmm", "property": "spin–orbit splittings at the band edges", "method": {"name": "r²SCAN with spin–orbit coupling", "program": "dft", "known_error": "In our tests on 11 semiconductors with no atom heavier than tellurium, r²SCAN's split-off energies were typically 5% under the measured ones (in Carrier and Wei, arXiv:cond-mat/0403409), while its gaps are usually too narrow, and its spin splittings have had only one test against measurement (Sakano et al., arXiv:1205.3005)."}, "notes": ["The bands, and so the gap, were made self-consistent with spin–orbit coupling, with no atom moved.", "The crystal has an inversion, which with time reversal keeps every level twofold, so no band's spins are split.", "Coordinates of k are in the reciprocal axes of the conventional cell."], "values": {"r²SCAN_gap_without_the_coupling_eV": 0.86, "r²SCAN_gap_with_the_coupling_eV": 0.86, "valence_top_at": "zone-boundary point k = (0.5, 0.5, 0)", "conduction_bottom_at": "near k = (0, 0, 0.12)", "valence_spin_splitting_meV": 0, "valence_spin_splitting_coefficient_α_eV_Å": 0, "conduction_spin_splitting_meV": 0, "conduction_spin_splitting_coefficient_α_eV_Å": 0}, "structure": {"cell": {"a": 5.825, "c": 7.402}, "sites": [["K", "4d", 0, 0.5, 0.25], ["Ag", "2a", 0, 0, 0], ["Al", "2b", 0, 0, 0.5], ["H", "4e", 0, 0, 0.2472], ["H", "8h", 0.288, 0.288, 0]], "relaxed_in": "r²SCAN", "starting_structure": "a calculated one from the Alexandria database"}, "ground_state": {"method": "r²SCAN", "program": "dft", "energy_above_hull_meV_per_atom": 63, "magnetic_order": "none"}, "notes_on_the_results": {"notes": ["Without the coupling, neither edge is a threefold level that lies clear of the other bands, so no split-off energy is given.", "The remaining notes are on the crystal's structure and ground state.", "At its size, the gap in r²SCAN is typically 20 to 40% too narrow, by our tests, and can be under half the real one."]}, "run_times": {"this_property": ["r²SCAN+SOC single point with band energies (10 atoms, 5×5×5 k-mesh, with a search for the band edges over many further k-points): 6 s on 16 vCPUs (Intel Xeon)."]}}